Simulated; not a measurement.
{"formula": "Zr2Ni", "space_group": "I4/mcm", "property": "orbital make-up of the electronic states", "method": {"name": "r²SCAN, with Löwdin's projections of the states", "program": "our DFT code", "known_error": "In our tests on 61 crystals, our DFT code and VASP agreed within 0.05 eV on a centre and 1 point on a share nine times in ten, but another choice of orbitals often changes a share by 10 to 60% of itself, and typically moves a centre by 0.1 eV, or by 0.3 for an early metal's d and 0.7 for a metal's p."}, "notes": ["Our DFT code projects the states on free atoms' orbitals, made orthogonal by Löwdin's method, and our own script averages over energy, so counts and shares are approximate.", "A shell's centre is the mean energy of the middle 80% of its filled states, over all its element's atoms, and its marks are the means around their 10% and 90% points. Its count includes its share of the bonds, so a formally empty shell has one too.", "Energies are from the Fermi level, and states are counted down to −12 eV, or −17 for Zr 4d. A shell may have gaps between its marks, so its centre is a mean and needn't be a level. Weight in a distant band can pull a mark far out, and the centre too.", "Densities of states are of both spins, and are converged to about 5%, except beside narrow peaks and in dips. Those at the Fermi level are averaged over about 0.1 eV, so beside a steep edge they take in its tail.", "The rest of the states lies in shells that aren't named, such as most elements' outer s, or in no orbital, as between the atoms. Most metals' empty p shells aren't projected on, so their neighbours' counts and shares take in part of that weight."], "structure": {"cell": {"a": 6.472, "c": 5.245}, "sites": [["Zr", "8h", 0.1644, 0.6644, 0], ["Ni", "4a", 0, 0, 0.25]], "relaxed_in": "r²SCAN", "starting_structure": "a measured one from the Crystallography Open Database"}, "values": {"filled_shells": {"Zr 4d": {"electrons_per_atom": 3.2, "centre_eV": -1.59, "lower_mark_eV": -3.5, "upper_mark_eV": -0.3}, "Ni 3d": {"electrons_per_atom": 8.8, "centre_eV": -2.36, "lower_mark_eV": -3.2, "upper_mark_eV": -1.2}}, "states_at_the_fermi_level_per_eV_per_atom": 0.94, "mean_states_per_eV_per_atom_in_ranges_from_the_fermi_level": {"−1.5 to 0 eV": 1.08, "−0.3 to 0 eV": 1.11, "0 to 0.3 eV": 0.82, "0 to 1.5 eV": 1.02}, "shares_at_the_fermi_level_percent": {"Zr 4d": 69, "Ni 3d": 13, "the rest": 18}, "states_at_the_fermi_level_per_eV_per_atom_of_its_element": {"Zr 4d": 0.98, "Ni 3d": 0.37}}, "ground_state": {"method": "r²SCAN", "program": "our DFT code", "energy_above_hull_meV_per_atom": 0, "magnetic_order": "none"}, "notes_on_the_results": {"notes": ["Within 1.5 eV of the Fermi level the density of states, per eV and atom and averaged over about 0.1 eV, is highest (1.69) at −0.55 eV. It stays above half of that from −0.93 to +0.08 eV. Within 1.5 eV of the Fermi level it is lowest (0.58) at −1.05 eV."]}, "run_times": {"this_property": ["Our DFT code, r²SCAN single point with density of states (6 atoms, 9×9×9 k-mesh, 16×16×16 k-mesh for the density of states): 9 s on 16 vCPUs (AMD EPYC)."]}}